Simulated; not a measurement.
{"formula": "La2AgSi3", "space_group": "Fmmm", "property": "electric field gradients and quadrupole couplings", "method": {"name": "r²SCAN", "program": "dft", "known_error": "In our tests on 74 crystals, 83 quadrupole couplings of various elements lay typically 10% from the measured ones, and within 25% four times in five, though small ones can be far off."}, "notes": ["The gradients are for atoms at rest. Vzz is the tensor's principal value of largest size. A coupling is the size of eQVzz/h, for the isotope's tabulated quadrupole moment Q (Stone, IAEA, INDC(NDS)-0833, 2021). A site's number counts its element's sites in the structure's order."], "caution": "Some of these results are doubtful; see the notes after them.", "structure": {"cell": {"a": 8.413, "b": 8.891, "c": 14.522}, "sites": [["La", "8f", 0.25, 0.25, 0.25], ["La", "8h", 0, 0.2428, 0], ["Ag", "8i", 0, 0, 0.3346], ["Si", "8i", 0, 0, 0.1637], ["Si", "16n", 0.2448, 0, 0.0816]], "relaxed_in": "r²SCAN", "starting_structure": "a calculated one from the Open Quantum Materials Database"}, "values": {"sites": {"La1": {"Vzz_1e21_V_per_m2": -2.09, "asymmetry": 0.09, "Vzz_axis": "along a", "isotope": "139La", "quadrupole_coupling_size_MHz": 10.4, "highest_NQR_line_MHz": 2.23}, "La2": {"Vzz_1e21_V_per_m2": -2.1, "asymmetry": 0.11, "Vzz_axis": "along c", "isotope": "139La", "quadrupole_coupling_size_MHz": 10.4, "highest_NQR_line_MHz": 2.24}, "Ag": {"Vzz_1e21_V_per_m2": 7.6, "asymmetry": 0.09}, "Si1": {"Vzz_1e21_V_per_m2": 2.26, "asymmetry": 0.68}, "Si2": {"Vzz_1e21_V_per_m2": 2.22, "asymmetry": 0.67}}}, "ground_state": {"method": "r²SCAN", "program": "dft", "energy_above_hull_meV_per_atom": 0, "magnetic_order": "none"}, "notes_on_the_results": {"notes": ["At Ag, Si1 and Si2, a coarser mesh of k-points may change the gradient by up to a quarter, or by 0.04 × 10²¹ V/m² where it is small.", "The remaining notes are on the crystal's structure and ground state.", "Only estimates put some other structures of this formula higher, so one may still be lower. They rest partly on a stored DFT result in the DFT code's r²SCAN+rVV10, shifted by a fit to the scale of the DFT code's r²SCAN, and partly on a structure that a learned potential relaxed, and DFT didn't."]}, "run_times": {"this_property": ["r²SCAN single point with electric field gradients, 2 runs (12 atoms): 13 s (360 k-points) and 15 s (720 k-points) on 16 vCPUs (AMD EPYC)."]}}